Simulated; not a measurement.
{"title": "Surface group's replacement, on hydroxylated bixbyite In₂O₃(111), with 3.4 bridging OH per nm²: H₂S replaces a surface OH with SH, releasing H₂O", "sort": "surface group's replacement", "process": "Steps of this sort occur in a surface's treatment before or during atomic layer deposition. These molecules and this surface are one of many combinations that were calculated for comparison, and need not be a working process.", "equation": "OH* + H₂S → SH* + H₂O", "notation": "A star marks what is bound to the surface.", "surface": "hydroxylated bixbyite In₂O₃(111), with 3.4 bridging OH per nm²", "molecules": ["H₂S, hydrogen sulfide", "H₂O, water"], "series": [{"series": "on several surfaces: H₂S replaces a surface OH with SH, releasing H₂O", "what_changes": "the surface", "here": "hydroxylated bixbyite In₂O₃(111), with 3.4 bridging OH per nm²"}, {"series": "on hydroxylated bixbyite In₂O₃(111), with 3.4 bridging OH per nm²: HY replaces a surface OH with Y, releasing H₂O", "what_changes": "the molecule HY", "here": "H₂S"}], "method": {"slab": "The slab was cut from the bulk crystal, with 3 trilayers, of which the lowest is held. Water was split on it, at places that were sought with the learned potential PET-MAD and ranked in r²SCAN+rVV10. Its back has the same ending, which is held too. The cell has r²SCAN+rVV10's own lattice constants. For this record DFT relaxed all but the 49 held atoms of the slab's 138 (In₄₈H₁₂O₇₈), in a periodic cell of 14.32 by 14.32 Å at 120° (1.78 nm²) that is 25 Å high.", "dft": "Plane-wave PAW DFT in our DFT code, with a cutoff of 540 eV (around which the plane waves fade out), the Γ point alone, Gaussian smearing of 0.01 eV and a dipole correction. Each gas is one molecule in a box, at the same cutoff. Structures were converged on r²SCAN+rVV10's own forces, to 0.03 eV/Å unless a doubt says otherwise, by our optimiser, in which a learned potential only chooses the next point. Each energy is then a single point with a search for lower electronic states, magnetic ones included. The values in HSE06-D3(BJ), rev-vdW-DF2, RPBE and ωB97M-V are such single points on r²SCAN+rVV10's structures, and not those methods' own minima or saddles. RPBE has no dispersion term, so can put a state that dispersion binds, as it does a large adsorbed molecule, far too high.", "search": "Paths were searched with the potential PET-MAD (PET-MAD-S 1.6, learned from r²SCAN without spin), with D3(BJ) added. From 4 choices of reacting atoms it relaxed 195 poses with the bonds half made, tried to climb from 15 of them to saddles, and drove the bonds from 20 other starts, and found 11 paths, repeats included. The choices were of these sorts: in place of an OH bonded to two In, with the molecule's hydrogen going straight to the OH; in place of an OH bonded to two In, with the molecule's proton passed on by an OH bonded to three In. A second learned potential made 138 further searches for saddles and relaxed 200 poses of the adsorbed gas. The path that is given began as the second potential's proposal. 7 of the lowest paths were then tried in DFT. The record gives one that runs downhill from the gas if there is one, and otherwise the lowest, preferring those without side reactions. Each saddle has a negative curvature in DFT, and was followed down on both sides. A lower path, or another reaction altogether, may exist. Any barrier between the gas and the path's start wasn't searched for in DFT.", "zero_point_terms": "They are harmonic, from the vibrations of 17 atoms at and around the reacting bonds, with all the others held. Each is for r²SCAN+rVV10's own states, and needn't suit a method whose value is between others.", "warnings": "The optimiser's points go through the program's interface for dynamics, which can warn of a trajectory's energy whenever the search jumps to an unrelated structure. A real change of electronic state at a given structure shows against its single point, and is then listed as a doubt."}, "known_errors": ["This sort of step hasn't been checked against measurements. Where 17 of our saddles' energies from the gas were set against experiments, mostly for small molecules on silicon and metals, r²SCAN+rVV10 was off by 0.38 eV on average (70% of their mean size), and too low in 16. On the same structures the error was 0.30 eV (55%) in rev-vdW-DF2, 0.28 eV (51%) in RPBE.", "In 97 random steps of this kind, searched with one potential, a second search with twice the tries found a path more than 0.1 eV lower, or one with no barrier, in 16, where barriers averaged 0.9 eV. Three slower ones hadn't ended, and neither search can find a mechanism that wasn't among its routes.", "On our structures, mostly of non-metals, VASP's single points repeated 133 of r²SCAN+rVV10's barriers to 0.008 eV on average (1% of their mean size), and 159 reaction energies to 0.012 eV (1%). A finer k-mesh moved such values by under 0.01 eV on average (under 1%), and by 0.17 eV at most.", "Energies are electronic ones, extrapolated to no smearing, with no zero-point, thermal or entropy terms and no spin–orbit coupling. They hold for this slab and coverage, and the slab's size wasn't varied for this case."], "doubts": ["Some of these results are doubtful; see the notes after them."], "reacting_bonds": {"site_and_mechanism": "in place of an OH bonded to two In, with the molecule's hydrogen going straight to the OH", "bonds_to_form": ["H140–O130", "In109–S139"], "bonds_to_break": ["S139–H140"], "bonds_free_to_break_or_stay": ["In109–O130", "In115–O130"]}, "outcome": "Two saddles were found on the path. The path's largest rise is from intermediate 1 to the products apart.", "values": [{"quantity": "barrier", "definition": "The energy of saddle 2 less that of intermediate 1. It's the path's largest rise from a minimum to a later saddle.", "eV": {"r²SCAN+rVV10": 0.15, "HSE06-D3(BJ)": 0.17, "rev-vdW-DF2": 0.14, "RPBE": 0.18, "ωB97M-V": 0.15}, "agreement": "The slab's 4 methods with dispersion span 0.03 eV, or 20% of r²SCAN+rVV10's value.", "zero_point_term_to_add_eV": {"r²SCAN+rVV10": 0.03}}, {"quantity": "saddle's energy from the gas", "definition": "The energy of saddle 1 less that of the reactants apart. It's negative where the saddle lies below the gas's level.", "eV": {"r²SCAN+rVV10": -0.57, "HSE06-D3(BJ)": -0.59, "rev-vdW-DF2": -0.47, "RPBE": 0.0, "ωB97M-V": -0.52}, "agreement": "The slab's 4 methods with dispersion agree on the sign, and span 0.12 eV, or 21% of r²SCAN+rVV10's value.", "zero_point_term_to_add_eV": {"r²SCAN+rVV10": 0.06}}, {"quantity": "reverse barrier", "definition": "The energy of saddle 1 less that of intermediate 1. It's the largest such rise on the way back from the path's end.", "eV": {"r²SCAN+rVV10": 0.59, "HSE06-D3(BJ)": 0.71, "rev-vdW-DF2": 0.51, "RPBE": 0.46, "ωB97M-V": 0.55}, "agreement": "The slab's 4 methods with dispersion span 0.20 eV, or 34% of r²SCAN+rVV10's value.", "zero_point_term_to_add_eV": {"r²SCAN+rVV10": -0.08}}, {"quantity": "largest rise", "definition": "Each method's own largest rise from one state to a later one, between the reactants and the products, among the states that it calculated. In r²SCAN+rVV10 it's from intermediate 1 to the products apart.", "eV": {"r²SCAN+rVV10": 0.57, "HSE06-D3(BJ)": 0.5, "rev-vdW-DF2": 0.41, "RPBE": 0.18, "ωB97M-V": 0.49}, "agreement": "The slab's 4 methods with dispersion span 0.16 eV, or 28% of r²SCAN+rVV10's value.", "zero_point_term_to_add_eV": {"r²SCAN+rVV10": -0.08}}, {"quantity": "adsorption energy", "definition": "The energy of the path's start less that of the reactants apart. It's negative where the gas binds, before it reacts. Only places near the reacting sites were searched.", "eV": {"r²SCAN+rVV10": -0.61, "HSE06-D3(BJ)": -0.63, "rev-vdW-DF2": -0.52, "RPBE": -0.04, "ωB97M-V": -0.56}, "agreement": "The slab's 4 methods with dispersion agree on the sign, and span 0.11 eV, or 18% of r²SCAN+rVV10's value. RPBE, without dispersion, has the same sign as r²SCAN+rVV10.", "zero_point_term_to_add_eV": {"r²SCAN+rVV10": 0.08}}, {"quantity": "reaction energy", "definition": "The energy of the products apart less that of the reactants apart. It's negative where the step releases energy. The surface after was relaxed from this path's end, and may not be in its lowest form.", "eV": {"r²SCAN+rVV10": -0.6, "HSE06-D3(BJ)": -0.8, "rev-vdW-DF2": -0.57, "RPBE": -0.45, "ωB97M-V": -0.58}, "agreement": "The slab's 4 methods with dispersion agree on the sign, and span 0.23 eV, or 38% of r²SCAN+rVV10's value. RPBE, without dispersion, has the same sign as r²SCAN+rVV10.", "zero_point_term_to_add_eV": {"r²SCAN+rVV10": 0.06}}, {"quantity": "reaction energy before anything leaves", "definition": "The energy of the path's end less that of the reactants apart.", "eV": {"r²SCAN+rVV10": -1.07, "HSE06-D3(BJ)": -1.2, "rev-vdW-DF2": -0.89, "RPBE": -0.29, "ωB97M-V": -0.98}, "agreement": "The slab's 4 methods with dispersion agree on the sign, and span 0.31 eV, or 29% of r²SCAN+rVV10's value. RPBE, without dispersion, has the same sign as r²SCAN+rVV10.", "zero_point_term_to_add_eV": {"r²SCAN+rVV10": 0.18}}, {"quantity": "desorption energy of what leaves", "definition": "The energy of the products apart less that of the path's end. It includes the surface's relaxation afterwards, and no barrier to it was searched for.", "eV": {"r²SCAN+rVV10": 0.47, "HSE06-D3(BJ)": 0.4, "rev-vdW-DF2": 0.32, "RPBE": -0.16, "ωB97M-V": 0.4}, "agreement": "The slab's 4 methods with dispersion agree on the sign, and span 0.15 eV, or 32% of r²SCAN+rVV10's value. RPBE, without dispersion, has the opposite sign to r²SCAN+rVV10.", "zero_point_term_to_add_eV": {"r²SCAN+rVV10": -0.11}}], "rate_constants": {"about": "log₁₀ of rates in s⁻¹ over one saddle at one site, by harmonic transition-state theory. Each takes its method's energies, and r²SCAN+rVV10's quantum vibrations of the atoms that the zero-point terms cover, with those under 50 cm⁻¹ raised to that. The spread is that of the methods with dispersion. It isn't the whole error, since tunnelling, other paths, anharmonic motion and the other atoms' entropy are left out. None is given where a barrier is too low for the theory, or from a molecule that the method binds by under 3kT. They haven't been checked against measurements, and aren't rates of growth or etching.", "tables": [{"of": "From intermediate 1 over saddle 2. Another stretch of the step rises by more than this barrier, so the whole step can be slower.", "rates": [{"celsius": 100, "log10_per_second": {"r²SCAN+rVV10": 9.7, "HSE06-D3(BJ)": 9.5, "rev-vdW-DF2": 10.0, "RPBE": 9.4, "ωB97M-V": 9.8}, "spread_in_decades": 0.5}, {"celsius": 200, "log10_per_second": {"r²SCAN+rVV10": 10.3, "HSE06-D3(BJ)": 10.1, "rev-vdW-DF2": 10.4, "RPBE": 10.0, "ωB97M-V": 10.3}, "spread_in_decades": 0.3}, {"celsius": 300, "log10_per_second": {"r²SCAN+rVV10": 10.6, "HSE06-D3(BJ)": 10.5, "rev-vdW-DF2": 10.7, "RPBE": 10.4, "ωB97M-V": 10.6}, "spread_in_decades": 0.2}, {"celsius": 400, "log10_per_second": {"r²SCAN+rVV10": 10.8, "HSE06-D3(BJ)": 10.7, "rev-vdW-DF2": 11.0, "RPBE": 10.6, "ωB97M-V": 10.9}, "spread_in_decades": 0.3}]}, {"of": "Backwards from intermediate 1 over saddle 1. The molecule can desorb instead, so this doesn't rank gases by how readily they react.", "rates": [{"celsius": 100, "log10_per_second": {"r²SCAN+rVV10": 6.0, "HSE06-D3(BJ)": 4.5, "rev-vdW-DF2": 7.2, "RPBE": null, "ωB97M-V": 6.6}, "spread_in_decades": 2.7}, {"celsius": 200, "log10_per_second": {"r²SCAN+rVV10": 7.6, "HSE06-D3(BJ)": 6.3, "rev-vdW-DF2": 8.5, "RPBE": null, "ωB97M-V": 8.0}, "spread_in_decades": 2.2}, {"celsius": 300, "log10_per_second": {"r²SCAN+rVV10": 8.6, "HSE06-D3(BJ)": 7.6, "rev-vdW-DF2": 9.4, "RPBE": null, "ωB97M-V": 8.9}, "spread_in_decades": 1.8}, {"celsius": 400, "log10_per_second": {"r²SCAN+rVV10": 9.3, "HSE06-D3(BJ)": 8.4, "rev-vdW-DF2": 10.0, "RPBE": null, "ωB97M-V": 9.6}, "spread_in_decades": 1.6}]}]}, "notes": ["A separate search over sites and conformers found no product of this equation alone that lies more than 0.05 eV below this path's."], "states": {"about": "All of these are r²SCAN+rVV10's, unless a key names another method. An atom's number is its place in the cell, and a bonded neighbour is any atom within about 1.3 times the sum of the covalent radii, which at a saddle can be a mere contact. Energies count from the surface before the step, with any arriving gas far away. An imaginary wavenumber is from DFT's curvature along a direction that the optimiser's model gave, so its size is a lower limit. Stiff vibrations are the harmonic ones above 1300 cm⁻¹, of the atoms around the reacting bonds alone. A slab's gap and edges are those of the whole thin slab at its k-points, surface states and underside included, so they aren't the material's own. Where a molecule has no bound empty level, its LUMO is a state of its box. The dipole is the whole cell's, and is positive where its positive end is on top.", "in_order": [{"state": "the surface before the step", "is": "a minimum", "lengths_Å": {"In109–O130": 2.29, "In115–O130": 2.25}, "stiff_vibrations_per_cm": [3814, 3832], "bonded_neighbours_Å": {"In109": "O118 2.16, O95 2.17, O122 2.21, O84 2.24, O99 2.27, O130 2.29", "In115": "O95 2.09, O96 2.15, O124 2.17, O130 2.25, O92 2.28, O128 2.31", "O130": "H138 0.96, In115 2.25, In109 2.29"}, "bader_charges_e": {"In109": 1.97, "In115": 1.97, "O130": -1.25}, "gap_eV": {"r²SCAN+rVV10": 1.77, "HSE06-D3(BJ)": 2.74}, "band_edges_from_the_vacuum_eV": {"r²SCAN+rVV10": {"highest_filled": -5.76, "lowest_empty": -4.0}, "HSE06-D3(BJ)": {"highest_filled": -6.43, "lowest_empty": -3.69}}, "dipole_e_Å": 0.02}, {"state": "the arriving gas", "is": "a molecule of H₂S", "lengths_Å": {"S139–H140": 1.34}, "stiff_vibrations_per_cm": [2703, 2716], "bonded_neighbours_Å": {"S139": "H141 1.34, H140 1.34", "H140": "S139 1.34"}, "bader_charges_e": {"S139": 0.05, "H140": -0.03}, "homo_lumo_gap_eV": {"r²SCAN+rVV10": 6.17, "HSE06-D3(BJ)": 6.44}}, {"state": "the path's start", "is": "a minimum", "energy_eV": -0.61, "lengths_Å": {"H140–O130": 2.84, "In109–S139": 4.27, "S139–H140": 1.34, "In109–O130": 2.31, "In115–O130": 2.28}, "stiff_vibrations_per_cm": [2640, 2686, 3806, 3809], "bonded_neighbours_Å": {"In109": "O118 2.16, O95 2.17, O122 2.20, O84 2.23, O99 2.26, O130 2.31", "In115": "O95 2.08, O96 2.15, O124 2.17, O130 2.28, O92 2.28, O128 2.31", "O130": "H138 0.96, In115 2.28, In109 2.31", "S139": "H140 1.34, H141 1.35, In104 2.79", "H140": "S139 1.34"}, "bader_charges_e": {"In109": 1.96, "In115": 1.97, "O130": -1.24, "S139": 0.09, "H140": 0.01, "sum over the atoms from the gas": 0.08}, "gap_eV": {"r²SCAN+rVV10": 1.79, "HSE06-D3(BJ)": 2.75}, "dipole_e_Å": 0.11, "other_bonds_since_the_reactants": "In104–S139 formed"}, {"state": "saddle 1", "is": "a saddle", "energy_eV": -0.57, "lengths_Å": {"H140–O130": 2.41, "In109–S139": 4.36, "S139–H140": 1.34, "In109–O130": 2.32, "In115–O130": 2.28}, "angles_deg": {"S139–H140–O130": 114, "In109–O130–H140": 87, "In115–O130–H140": 144, "H140–S139–In109": 30, "O130–In109–S139": 46}, "imaginary_wavenumber_per_cm": 176, "stiff_vibrations_per_cm": [2662, 2679, 3801, 3810], "bonded_neighbours_Å": {"In109": "O118 2.16, O95 2.17, O122 2.20, O84 2.23, O99 2.26, O130 2.32", "In115": "O95 2.08, O96 2.14, O124 2.17, O92 2.28, O130 2.28, O128 2.31", "O130": "H138 0.96, In115 2.28, In109 2.32", "S139": "H140 1.34, H141 1.35, In104 2.86", "H140": "S139 1.34"}, "bader_charges_e": {"In109": 1.96, "In115": 1.97, "O130": -1.24, "S139": 0.04, "H140": 0.05}, "gap_eV": {"r²SCAN+rVV10": 1.78, "HSE06-D3(BJ)": 2.75}, "dipole_e_Å": 0.07, "other_bonds_since_the_reactants": "In104–S139 formed"}, {"state": "intermediate 1", "is": "a minimum", "energy_eV": -1.16, "lengths_Å": {"H140–O130": 1.02, "In109–S139": 4.31, "S139–H140": 2.03, "In109–O130": 3.36, "In115–O130": 2.29}, "stiff_vibrations_per_cm": [1576, 2660, 2769, 3817, 3835], "bonded_neighbours_Å": {"In109": "O118 2.11, O84 2.13, O95 2.14, O122 2.16, O99 2.23", "In115": "O95 2.11, O96 2.12, O124 2.16, O92 2.19, O130 2.29, O128 2.31", "O130": "H138 0.96, H140 1.02, In115 2.29", "S139": "H141 1.35, In104 2.57", "H140": "O130 1.02"}, "bader_charges_e": {"In109": 1.91, "In115": 1.97, "O130": -1.24, "S139": -0.49, "H140": 0.6}, "gap_eV": {"r²SCAN+rVV10": 1.69, "HSE06-D3(BJ)": 2.49}, "dipole_e_Å": -0.09, "other_bonds_since_the_reactants": "In104–S139 formed"}, {"state": "saddle 2", "is": "a saddle", "energy_eV": -1.01, "lengths_Å": {"H140–O130": 0.98, "In109–S139": 3.3, "S139–H140": 2.29, "In109–O130": 4.29, "In115–O130": 2.34}, "angles_deg": {"S139–H140–O130": 135, "In109–O130–H140": 51, "In115–O130–H140": 109, "H140–S139–In109": 82, "O130–In109–S139": 45}, "imaginary_wavenumber_per_cm": 67, "stiff_vibrations_per_cm": [1554, 2684, 3446, 3542, 3806], "bonded_neighbours_Å": {"In109": "O118 2.11, O95 2.14, O84 2.17, O122 2.20, O99 2.25", "In115": "O95 2.10, O96 2.11, O92 2.17, O124 2.22, O128 2.32, O130 2.34", "O130": "H140 0.98, H138 0.98, In115 2.34", "S139": "H141 1.34, In104 2.65", "H140": "O130 0.98"}, "bader_charges_e": {"In109": 1.9, "In115": 1.95, "O130": -1.23, "S139": -0.53, "H140": 0.61}, "gap_eV": {"r²SCAN+rVV10": 1.57, "HSE06-D3(BJ)": 2.32}, "dipole_e_Å": -0.25, "other_bonds_since_the_reactants": "In104–S139 formed"}, {"state": "the path's end", "is": "a minimum", "energy_eV": -1.07, "lengths_Å": {"H140–O130": 0.97, "In109–S139": 2.71, "S139–H140": 2.28, "In109–O130": 4.38, "In115–O130": 2.37}, "stiff_vibrations_per_cm": [1575, 2688, 3231, 3571, 3804], "bonded_neighbours_Å": {"In109": "O118 2.13, O95 2.17, O84 2.21, O122 2.22, O99 2.32, S139 2.71", "In115": "O95 2.09, O96 2.12, O92 2.15, O124 2.24, O128 2.31, O130 2.37", "O130": "H140 0.97, H138 0.99, In115 2.37", "S139": "H141 1.34, In109 2.71, In104 2.95", "H140": "O130 0.97"}, "bader_charges_e": {"In109": 1.88, "In115": 1.94, "O130": -1.24, "S139": -0.54, "H140": 0.61}, "gap_eV": {"r²SCAN+rVV10": 1.67, "HSE06-D3(BJ)": 2.47}, "dipole_e_Å": -0.17, "other_bonds_since_the_reactants": "In104–S139 formed"}, {"state": "the surface after the step", "is": "a minimum", "lengths_Å": {"In109–S139": 2.73}, "stiff_vibrations_per_cm": [2684, 3807], "bonded_neighbours_Å": {"In109": "O118 2.14, O95 2.17, O122 2.20, O84 2.23, O99 2.30, S139 2.73", "In115": "O95 2.10, O96 2.17, O124 2.17, O92 2.24, O128 2.32, S139 2.68", "S139": "H141 1.34, In115 2.68, In109 2.73"}, "bader_charges_e": {"In109": 1.89, "In115": 1.88, "S139": -0.51}, "gap_eV": {"r²SCAN+rVV10": 1.78, "HSE06-D3(BJ)": 2.61}, "band_edges_from_the_vacuum_eV": {"r²SCAN+rVV10": {"highest_filled": -5.97, "lowest_empty": -4.19}, "HSE06-D3(BJ)": {"highest_filled": -6.51, "lowest_empty": -3.9}}, "dipole_e_Å": -0.2, "other_bonds_since_the_reactants": "In115–S139 formed"}, {"state": "the leaving gas", "is": "a molecule of H₂O", "lengths_Å": {"H140–O130": 0.96}, "stiff_vibrations_per_cm": [1642, 3811, 3914], "bonded_neighbours_Å": {"O130": "H140 0.96, H138 0.96", "H140": "O130 0.96"}, "bader_charges_e": {"O130": -1.14, "H140": 0.57}, "homo_lumo_gap_eV": {"r²SCAN+rVV10": 7.22, "HSE06-D3(BJ)": 7.97}}]}, "structures": {"about": "Positions in Å of the reacting groups and the atoms that hold them, with the vacuum along +z. The slab is periodic in its plane, so two bonded atoms may be printed a cell apart. The minima and saddles are r²SCAN+rVV10's.", "the path's start": "O84 6.87 0.06 12.12; O92 12.64 0.94 13.31; O95 9.14 0.85 13.45; O96 10.76 -1.76 13.53; O99 7.53 -2.16 13.77; In104 9.26 -3.34 14.01; In109 7.32 0.02 14.30; In115 10.83 0.17 14.46; O118 5.38 -0.79 14.79; O122 7.06 2.12 14.89; O124 10.89 2.26 15.05; O128 12.63 -0.94 15.41; O130 9.06 -0.40 15.77; H138 9.00 0.12 16.58; S139 8.82 -3.14 16.75; H140 7.58 -2.62 16.74; H141 8.37 -4.40 16.94", "saddle 1": "O84 6.87 0.06 12.12; O92 12.64 0.94 13.31; O95 9.14 0.85 13.45; O96 10.75 -1.76 13.53; O99 7.53 -2.16 13.77; In104 9.25 -3.35 14.01; In109 7.32 0.03 14.30; In115 10.83 0.17 14.46; O118 5.38 -0.79 14.79; O122 7.06 2.13 14.89; O124 10.89 2.26 15.05; O128 12.63 -0.94 15.41; O130 9.06 -0.40 15.78; H138 9.00 0.13 16.57; S139 8.44 -3.39 16.76; H140 7.75 -2.25 16.59; H141 7.36 -4.18 16.64", "saddle 2": "O84 6.88 0.09 12.11; O92 12.71 0.97 13.29; O95 9.10 0.73 13.67; O96 10.79 -1.73 13.52; O99 7.43 -2.16 13.65; In104 9.22 -3.25 14.12; In109 7.17 -0.01 14.25; In115 11.00 0.19 14.37; O118 5.31 -0.82 14.81; O122 7.02 2.09 14.89; O124 10.90 2.34 14.96; O128 12.74 -0.99 15.34; O130 10.69 0.37 16.68; H138 10.60 1.34 16.55; S139 8.75 -1.96 16.39; H140 9.83 -0.02 16.92; H141 7.42 -2.15 16.46", "the path's end": "O84 6.89 0.08 12.16; O92 12.73 0.98 13.28; O95 9.13 0.75 13.66; O96 10.77 -1.72 13.51; O99 7.43 -2.24 13.64; In104 9.22 -3.24 14.06; In109 7.22 -0.04 14.35; In115 11.02 0.21 14.36; O118 5.30 -0.84 14.79; O122 7.03 2.11 14.89; O124 10.92 2.37 14.96; O128 12.74 -1.00 15.32; O130 10.87 0.50 16.71; H138 10.80 1.46 16.45; S139 8.57 -1.39 16.26; H140 10.01 0.19 17.05; H141 7.43 -1.94 16.72"}, "notes_on_the_results": {"doubts": ["The old group bridged, but at the path's end S139 has no bond to In115. The new group takes that place only once the old one has gone, as the reaction energy includes.", "One of the potential's lowest adsorbed complexes reacted as DFT relaxed it, by this step or another, so there may be a way with no barrier, or a deeper well before the saddle.", "At saddle 1 none of the step's own bonds is clearly forming or breaking: each is either well beyond a bond's length or little changed by the unstable mode, in which H141 moves most. So it's either a very loose saddle or that of another motion on the way, such as a group's turning. Values that rest on it are this path's, and a better path may lie lower.", "The barrier counts from intermediate 1, in which a bond has already changed, and which lies 0.55 eV below the whole adsorbed gas."]}, "run_times": ["search for the step's paths with the learned potential PET-MAD and D3(BJ) (141 atoms): 6,803 s on 16 vCPUs (AMD EPYC).", "first guesses at the step's saddles with the learned potential PET-MAD and D3(BJ) (141 atoms): 683 s on 16 vCPUs (AMD EPYC).", "searches for saddles and their ends with a learned potential, and not DFT, 3 runs (141 atoms): 26 to 246 s each on one shared H100.", "turning groups about their bonds, with no energies: 3 s on 4 vCPUs (Intel Xeon).", "relaxations with a learned potential, and not DFT, 2 runs (138 to 141 atoms): 15 to 28 s each on one shared H100.", "checks of the proposed structures with the learned potential PET-MAD and D3(BJ), 2 runs (141 atoms): 37 to 224 s each on 8 vCPUs (AMD EPYC, Intel Xeon).", "r²SCAN+rVV10 relaxation in our DFT code, with the learned potential PET-MAD choosing the steps, 10 runs (138 to 141 atoms): 39 to 502 s each on 16 vCPUs (AMD EPYC, Intel Xeon).", "r²SCAN+rVV10 single point in our DFT code, with a search for lower electronic states, 15 runs (138 to 141 atoms): 69 to 250 s each on 16 vCPUs (AMD EPYC, Intel Xeon).", "r²SCAN+rVV10 relaxation of a molecule in our DFT code, with the learned potential PET-MAD choosing the steps, 2 runs (3 atoms): 14 to 18 s each on 8 vCPUs (AMD EPYC).", "r²SCAN+rVV10 single point of a molecule in our DFT code, with a search for lower electronic states, 2 runs (3 atoms): 12 to 20 s each on 8 vCPUs (AMD EPYC).", "r²SCAN+rVV10 search for saddles and their ends in our DFT code, with the learned potential PET-MAD choosing the steps (141 atoms): 1,250 s on 16 vCPUs (AMD EPYC).", "search for the lowest product with the learned potential PET-MAD and D3(BJ) (141 atoms): 442 s on 16 vCPUs (AMD EPYC).", "rev-vdW-DF2 single point of a molecule in our DFT code, with a search for lower electronic states, 2 runs (3 atoms): 12 to 15 s each on 8 vCPUs (AMD EPYC).", "RPBE single point of a molecule in our DFT code, with a search for lower electronic states, 2 runs (3 atoms): 6 to 9 s each on 8 vCPUs (AMD EPYC).", "HSE06-D3(BJ) single point of a molecule in our DFT code, with a search for lower electronic states, 2 runs (3 atoms): 11 s each on 8 vCPUs (AMD EPYC).", "ωB97M-V single point of a molecule in our DFT code, with a search for lower electronic states, 2 runs (3 atoms): 30 to 32 s each on 8 vCPUs (AMD EPYC).", "rev-vdW-DF2 single point in our DFT code, with a search for lower electronic states (138 atoms): 287 s on 16 vCPUs (Intel Xeon).", "RPBE single point in our DFT code, with a search for lower electronic states (138 atoms): 46 s on 16 vCPUs (Intel Xeon).", "HSE06-D3(BJ) single point in our DFT code, with a search for lower electronic states (138 atoms): 18 s on one H100.", "ωB97M-V single point in our DFT code, with a search for lower electronic states (138 atoms): 41 s on one H100.", "rev-vdW-DF2 single points on 6 structures in our DFT code, with a search for lower electronic states (141 atoms): 561 s on 16 vCPUs (AMD EPYC).", "RPBE single points on 6 structures in our DFT code, with a search for lower electronic states (141 atoms): 236 s on 16 vCPUs (AMD EPYC).", "HSE06-D3(BJ) single points on 6 structures in our DFT code, with a search for lower electronic states (141 atoms): 103 s on one H100.", "ωB97M-V single points on 6 structures in our DFT code, with a search for lower electronic states (141 atoms): 230 s on one H100.", "r²SCAN+rVV10 force constants by finite differences in our DFT code, 7 runs (138 to 141 atoms): 900 to 2,223 s each on 16 vCPUs (AMD EPYC, Intel Xeon).", "r²SCAN+rVV10 force constants by finite differences in our DFT code, 2 runs (3 atoms): 31 to 37 s each on 8 vCPUs (AMD EPYC)."]}